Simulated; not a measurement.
{"formula": "NbSbO4", "space_group": "Pna2_1", "property": "relaxed structure and ground state", "method": {"name": "LDA", "program": "dft", "in_general": "The crystal is relaxed with density functional theory in a plane-wave PAW code, using LDA, the local density approximation, with spin. DFT starts from a learned potential's guess (PET-MAD or PET-OMat) where that lies near the starting structure, and from the starting structure too where the guess goes far. A few collinear magnetic orders are tried wherever a moment survives, and the relaxation keeps the starting symmetry unless such an order lowers it. All this is at 0 K, for perfectly ordered crystals, without zero-point energy, spin–orbit coupling, a Hubbard U or long-range dispersion forces.", "caveats": ["Its PAW files were made for PBE, and in tests two programs' LDA formation energies typically differed by 0.01 eV per atom, and by 0.02 in oxides."]}, "structure": {"cell": {"a": 5.48, "b": 4.863, "c": 11.691}, "sites": [["Nb", "4a", 0.1106, 0.0129, 0], ["Sb", "4a", 0.0368, 0.4604, 0.2529], ["O", "4a", 0.0721, 0.6946, 0.4346], ["O", "4a", 0.142, 0.2156, 0.5411], ["O", "4a", 0.1446, 0.8363, 0.8378], ["O", "4a", 0.1846, 0.168, 0.1474]], "relaxed_in": "LDA", "starting_structure": "a measured one from the Crystallography Open Database", "before_relaxation": {"space_group": "Pna2_1", "cell": {"a": 5.557, "b": 4.932, "c": 11.795}, "sites": [["Nb", "4a", 0.1055, 0.0083, 0], ["Sb", "4a", 0.0255, 0.4484, 0.2516], ["O", "4a", 0.0818, 0.7112, 0.4418], ["O", "4a", 0.1303, 0.2233, 0.5443], ["O", "4a", 0.1529, 0.8324, 0.8397], ["O", "4a", 0.1779, 0.1655, 0.1505]]}}, "values": {"volume_Å3_per_atom": 12.98, "density_g_per_cm3": 5.94, "formation_energy_eV_per_atom": -2.428, "band_gap_eV": 2.57, "least_direct_gap_eV": 2.62, "magnetic_order": "none"}, "measured": ["Measured at an unlisted temperature: a = 5.557 Å, b = 4.932 Å and c = 11.795 Å (Kristallografiya 26, 341, 1981; COD 1530606). The relaxed volume is 3.6% smaller. In the measured cell, the relaxed fractional coordinates put every atom within 0.12 Å of its measured place."], "notes_on_the_results": {"notes": ["Relaxed NbSbO₄: space group Pna2_1, 24 atoms in the primitive cell, 12.98 Å³ per atom, 5.94 g/cm³", "Neighbours: Nb has 6 O at 1.84 to 2.09 Å [NbO₆ octahedron, uneven bonds, angles 77 to 100°]. Sb has 5 O (3 at 2.01 to 2.10 and 2 at 2.37 to 2.42 Å). O1 has 2 Nb at 1.90 and 2.09 Å (127° apart) and 1 Sb at 2.42 Å. O2 has 2 Nb at 1.84 and 2.04 Å (150° apart). O3 has 2 Sb at 2.01 and 2.10 Å and 1 Nb at 2.09 Å. O4 has 1 Nb at 1.92 Å and 2 Sb at 2.05 and 2.37 Å. The shortest Sb–Sb distance is 3.42 Å, Nb–Sb 3.49 Å and Nb–Nb 3.58 Å.", "Formation energy: −2.428 eV per atom, from bcc Nb (space group Im-3m), rhombohedral Sb (space group R-3m) and O₂ molecules.", "Magnetism: no moments survive from a start with parallel spins.", "Band gap (LDA): 2.57 eV, indirect, from a point near k = (0.07, 0.05, 0) to a point near k = (0.44, 0.32, 0). The least direct gap is 2.62 eV, at a point near k = (0, 0.14, 0). Here k is in the reciprocal axes of the conventional cell."]}, "run_times": {"this_calculation": ["LDA single point, 2 runs (24 atoms): 20 s (32 k-points, spin-polarised) and 27 s (120 k-points) on 4 vCPUs (AMD EPYC).", "LDA relaxation (24 atoms, 32 k-points, 8 steps): 28 s on 4 vCPUs (AMD EPYC).", "LDA single point with band energies (24 atoms, 32 k-points, bands at 71 k-points): 12 s on 16 vCPUs (AMD EPYC).", "LDA single point with band energies, 2 runs (24 atoms, 32 k-points): 24 s (bands at 26 k-points) and 26 s (bands at 32 k-points) on 4 vCPUs (AMD EPYC).", "Together these used 12 vCPU-minutes."]}}